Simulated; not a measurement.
{"formula": "CaAu3Ga2", "space_group": "P6_3/mmc", "property": "optical response and colour of a metal", "method": {"name": "r²SCAN", "program": "dft", "known_error": "In our tests on 21 metals, its reflectance near 633 nm missed the measured one by 4 percentage points in the median, but by 19 to 28 in copper, TiN and AuAl₂, and in an earlier test by 38 in VN."}, "notes": ["The spectrum is that of independent particles, without local fields or spin–orbit coupling. The free electrons' damping isn't calculated, but taken as 0.1 eV. The transitions between bands are smeared by 0.1 eV, and their lifetimes, which would smooth peaks and dips, are left out.", "A reflectance is a flat surface's at normal incidence, and the colour is that of its mirror reflection in daylight. They and ε are means over polarisations. The film is free-standing and has that mean ε, and the sunlight is AM1.5G. The sphere is far smaller than the wavelength, and a value for a range is a mean over photon energy.", "r²SCAN puts the filled d bands of Au too high, so any transitions from them begin too low, in a true metal by some tenths of an eV.", "The lowest plasmon is taken as the first energy at which ε₁ rises through zero with an ε₂ under 2, or under 5 if that zero is sharp. The strongest peak of energy loss can lie far higher. Over 8 eV ε₁ often grazes zero, so the plasmon can be many eV wide, and another zero could have counted. Its energy hasn't been tested against measurement."], "structure": {"cell": {"a": 4.488, "c": 13.338}, "sites": [["Ca", "2b", 0, 0, 0.25], ["Au", "2a", 0, 0, 0], ["Au", "4f", "1/3", "2/3", 0.1117], ["Ga", "4f", "1/3", "2/3", 0.6011]], "relaxed_in": "r²SCAN", "starting_structure": "a calculated one from the Alexandria database"}, "values": {"unscreened_plasma_energy_of_free_electrons_eV": 6.27, "least_unscreened_plasma_energy_over_polarisations_eV": 5.25, "polarisation_of_plasmon_and_onset": "across c", "lowest_plasmon_eV": 11.7, "interband_onset_eV": null, "reflectance_percent": {"450 nm": 66, "550 nm": 69, "633 nm": 68, "650 nm": 67}, "permittivity_at_633_nm": {"ε1": -11, "ε2": 22}, "interband_ε2": {"0.5 eV": 82, "0.75 eV": 39, "1 eV": 26, "1.25 eV": 27, "1.5 eV": 27, "2 eV": 21, "3 eV": 8.9, "5 eV": 5.2}, "plasmonic_quality_−ε1/ε2_at_633_nm": 0.52, "colour_CIELAB": {"L*": 86, "a*": -1, "b*": 2, "C*": 2}, "sunlight_absorbed_by_an_opaque_piece_percent": 29, "daylight_through_a_10_nm_film_percent": 22, "width_of_hyperbolic_range_eV": 0.0, "absorption_of_a_small_sphere_in_water_um2_per_um3": {"400 to 700 nm": 16, "700 to 1350 nm": 4.5}, "mean_interband_ε2_from_800_to_2500_nm": 35}, "ground_state": {"method": "r²SCAN", "program": "dft", "energy_above_hull_meV_per_atom": 52, "magnetic_order": "none"}, "notes_on_the_results": {"notes": ["The free electrons' plasma energy is 6.27 eV (6.7 across c and 5.3 along c). The plasmon is given for light polarised across c, where the crystal conducts best. With the transitions between bands, the lowest plasmon lies at 11.70 eV, where that polarisation's ε₁ rises through zero and ε₂, with the free electrons' part, is 1.4.", "Up to 8 eV, the mean ε₂ of the transitions between bands has local peaks of 95 at 0.4 eV and 5.1 at 5.0 eV. For light polarised across c, the ε₂ of the transitions between bands is already over 1 at 0.3 eV, the lowest energy that is looked at, so no onset is given. A clear window, in which it stays under 1 just above the plasmon, is looked for only where the plasmon lies under 5 eV.", "At 633 nm, by axis, ε is −18 + 19i across c and 2.6 + 26i along c. Depending on the polarisation, it reflects 74% across c and 56% along c, a contrast of 18 points.", "Between 0.5 and 5 eV, a small sphere of it in water absorbs with its most prominent peak at 4.04 eV, where its cross-section for each volume is 92 μm² per μm³ and ε is −3.2 + 4.3i for the polarisation that absorbs most. The sphere's plasmon needs ε₁ near −3.5 and a small ε₂.", "From 4.44 eV to 5.37 eV, ε₁ is negative for one polarisation and positive for another, and that is the widest of several such stretches. But to count as hyperbolic it has to be larger in size than ε₂ in both, and no such range is 0.05 eV wide. Within that stretch it comes nearest at 4.88 eV, where ε is −1.6 + 5.2i across c and 0.90 + 5.0i along c."]}, "run_times": {"this_property": ["r²SCAN single point with independent-particle optics (12 atoms, 400 k-points, 173 bands, k·p interpolation between the k-points): 2.5 min on 4 vCPUs (Intel Xeon)."]}}